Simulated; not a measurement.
{"material": "amorphous Y₀.₆Al₀.₄O₁.₅ on InGaAs₂", "family": "amorphous insulators on silicon, germanium and other cubic channels", "design": {"channel": "InGaAs2", "host": "Y", "guest": "Al", "share": 0.4, "nitrogen": 0}, "what": "one periodic stack of amorphous Y₀.₆Al₀.₄O₁.₅ and InGaAs₂(001), with two interfaces", "formula": "Al24Ga24In24Y36As40O102", "method": "A stack is periodic, with two abrupt interfaces on InGaAs₂(001), and has no native oxide, interlayer, hydrogen or fixed charge. Both of the channel's faces end in Ga and In. The insulator has just enough extra anions to take the electrons of the faces' cut bonds. The channel is an unstrained, ordered cell of eight atoms, and not a random alloy. The insulator was melted and quenched between the faces by the learned potential PET-MAD, with every mass set to 25 u, under restraints that keep the channel whole, its back bonds free of anions, the anions apart and the film unpolarised. Then r²SCAN relaxed it for up to about eight steps at one k-point, with the channel's inner planes held, and lined up the two sides by the potentials at their atoms. The insulator's edges are medians over 6 cells of the glass alone, which PET-MAD quenched and r²SCAN relaxed. They are from PBE0 with 1/ε∞ of exact exchange, in one snapshot of PET-MAD's zero-point and 300 K vibrations. The channel's edges are HSE06's at r²SCAN's lattice, with the valence edge raised as spin–orbit coupling raises r²SCAN's. The code is our DFT code, but for the channel's lattice and spin–orbit shift and the glass's ε∞, which are VASP's.", "check_against_measurements": {"summary": "This method failed its check, against internal photoemission from one group on 12 channels and photoemission from seven groups on silicon. Between channels, a change in the insulator's conduction edge over the channel's valence edge was 0.68 eV off (root mean square), where 0.5 was allowed and predicting no change gives 0.70. A change of insulator was 0.69 eV off for electrons, against 0.64, and 0.87 for holes, against 0.92. Without silica, both were about twice as far off as predicting no change. Against internal photoemission, the conduction edges of insulators other than silica lay 0.5 eV too low on silicon, on average, and 0.5 eV too high on germanium. Barriers for holes were 0.7 eV too high on average, and Al₂O₃'s and HfO₂'s on silicon 0.9 to 2.3 eV too high. Nine of the alloy channels weren't compared, SiGe among them. The channel's gap, which the barrier for electrons subtracts, is unchecked, as are the density, the permittivity and the bonds.", "properties": {}}, "caveats": ["The potential feels no long-range field, and it sets where the ions near the interface end up, and so the interface's dipole. Melting eight pairs again in r²SCAN moved their mean barriers by up to 0.7 eV, and the standard errors leave that out.", "A stack has a gap if r²SCAN gives it over 0.3 eV at its one k-point. The others are averaged in, and the mean is unsound if they are the majority.", "By our own rule, a cell is partly crystallised if its cations' strongest Bragg peak is over half a perfect crystal's. Glassy ones have 0.15 to 0.4 of it, and some lie between.", "The hybrid's gaps of these glasses can miss those of real films by about 2 eV either way. Silica's is 9.9 eV against a measured 8.9 (Afanas'ev and Stesmans, 2000)."], "this_stack": {"electron_barrier_ev": 2.809, "hole_barrier_ev": 2.876, "r2scan_gap_at_one_k_point_ev": 1.472}, "mean_of_all_stacks": {"electron_barrier_ev": 2.941, "hole_barrier_ev": 2.744, "percent_with_a_gap": 100.0}, "partly_crystallised": false, "strongest_bragg_peak_of_the_cations": 0.139, "mean_atom_of_the_channel_faces": {"bonds_to_insulator_anions": 2.25, "bonds_to_insulator_cations": 0.188, "bonds_along_the_face": 0.0, "share_with_under_four_bonds": 0.0}, "largest_force_left_ev_angstrom": 0.852, "quench_ps": 14.4, "structure_from_learned_potential": {"lattice_angstrom": [[11.782, 0.0, 0.0], [0.0, 11.782, 0.0], [0.0, 0.0, 32.46]], "sites_fractional": [["Ga", 0.0051, 0.9985, 0.4561], ["In", 0.2438, 0.2338, 0.4625], ["Ga", 0.0048, 0.5247, 0.4569], ["In", 0.2366, 0.7527, 0.4547], ["Ga", 0.5299, 0.0103, 0.4526], ["In", 0.7195, 0.2573, 0.4583], ["Ga", 0.499, 0.5319, 0.4537], ["In", 0.7304, 0.7201, 0.4504], ["As", 0.1128, 0.3716, 0.4149], ["As", 0.3911, 0.1304, 0.4108], ["As", 0.1115, 0.8784, 0.4075], ["As", 0.3788, 0.6401, 0.4077], ["As", 0.6016, 0.3836, 0.4094], ["As", 0.8759, 0.1287, 0.4146], ["As", 0.6198, 0.8706, 0.4078], ["As", 0.8849, 0.6222, 0.4061], ["Ga", 0.9976, 0.2475, 0.3661], ["In", 0.2552, 0.0052, 0.3642], ["Ga", 0.9992, 0.7507, 0.362], ["In", 0.2465, 0.4967, 0.3653], ["Ga", 0.4976, 0.2517, 0.3628], ["In", 0.7554, 0.0028, 0.3642], ["Ga", 0.4996, 0.754, 0.3617], ["In", 0.7469, 0.4941, 0.3628], ["As", 0.1151, 0.125, 0.3176], ["As", 0.385, 0.375, 0.3176], ["As", 0.1151, 0.625, 0.3176], ["As", 0.385, 0.875, 0.3176], ["As", 0.6151, 0.125, 0.3176], ["As", 0.885, 0.375, 0.3176], ["As", 0.6151, 0.625, 0.3176], ["As", 0.885, 0.875, 0.3176], ["Ga", 0.0, 0.0, 0.2722], ["In", 0.25, 0.25, 0.2722], ["Ga", 0.0, 0.5, 0.2722], ["In", 0.25, 0.75, 0.2722], ["Ga", 0.5, 0.0, 0.2722], ["In", 0.75, 0.25, 0.2722], ["Ga", 0.5, 0.5, 0.2722], ["In", 0.75, 0.75, 0.2722], ["As", 0.1151, 0.375, 0.2269], ["As", 0.385, 0.125, 0.2269], ["As", 0.1151, 0.875, 0.2269], ["As", 0.385, 0.625, 0.2269], ["As", 0.6151, 0.375, 0.2269], ["As", 0.885, 0.125, 0.2269], ["As", 0.6151, 0.875, 0.2269], ["As", 0.885, 0.625, 0.2269], ["Ga", 0.0, 0.25, 0.1815], ["In", 0.25, 0.0, 0.1815], ["Ga", 0.0, 0.75, 0.1815], ["In", 0.25, 0.5, 0.1815], ["Ga", 0.5, 0.25, 0.1815], ["In", 0.75, 0.0, 0.1815], ["Ga", 0.5, 0.75, 0.1815], ["In", 0.75, 0.5, 0.1815], ["As", 0.1151, 0.125, 0.1361], ["As", 0.385, 0.375, 0.1361], ["As", 0.1151, 0.625, 0.1361], ["As", 0.385, 0.875, 0.1361], ["As", 0.6151, 0.125, 0.1361], ["As", 0.885, 0.375, 0.1361], ["As", 0.6151, 0.625, 0.1361], ["As", 0.885, 0.875, 0.1361], ["Ga", 0.0033, 0.0033, 0.0877], ["In", 0.2501, 0.2465, 0.0931], ["Ga", 0.9926, 0.5082, 0.0963], ["In", 0.2426, 0.7604, 0.0878], ["Ga", 0.501, 0.9981, 0.0901], ["In", 0.7479, 0.2518, 0.0876], ["Ga", 0.5024, 0.5085, 0.0909], ["In", 0.7402, 0.7576, 0.0894], ["As", 0.1123, 0.3847, 0.0559], ["As", 0.391, 0.1347, 0.0469], ["As", 0.1302, 0.9019, 0.0373], ["As", 0.3919, 0.6375, 0.0452], ["As", 0.6191, 0.3948, 0.043], ["As", 0.8888, 0.1308, 0.0395], ["As", 0.6116, 0.8841, 0.0398], ["As", 0.8876, 0.6295, 0.0507], ["Ga", 0.002, 0.2858, 0.0054], ["In", 0.3153, 0.0294, 0.9827], ["Ga", 0.986, 0.7757, 0.0095], ["In", 0.255, 0.4932, 0.0132], ["Ga", 0.4805, 0.2848, 0.0036], ["In", 0.7583, 0.9992, 0.9925], ["Ga", 0.4801, 0.7728, 0.993], ["In", 0.7842, 0.4943, 0.9993], ["O", 0.6517, 0.6027, 0.8666], ["O", 0.3452, 0.5602, 0.7511], ["O", 0.321, 0.7067, 0.616], ["Y", 0.6809, 0.6662, 0.5469], ["O", 0.6188, 0.8408, 0.544], ["O", 0.4313, 0.1722, 0.8399], ["O", 0.5469, 0.5871, 0.7733], ["Y", 0.444, 0.0532, 0.6234], ["O", 0.1344, 0.06, 0.7769], ["Y", 0.6062, 0.3975, 0.8588], ["O", 0.922, 0.3594, 0.6629], ["O", 0.127, 0.6235, 0.5653], ["O", 0.0238, 0.2804, 0.8164], ["Y", 0.276, 0.9091, 0.7947], ["Y", 0.8512, 0.7091, 0.7504], ["Al", 0.42, 0.4882, 0.7933], ["O", 0.3661, 0.0462, 0.7605], ["O", 0.1796, 0.6047, 0.8315], ["Al", 0.2288, 0.4559, 0.6256], ["O", 0.8309, 0.1435, 0.647], ["O", 0.9846, 0.038, 0.8298], ["Al", 0.9903, 0.3586, 0.9272], ["Y", 0.3438, 0.8293, 0.6708], ["Y", 0.7673, 0.4077, 0.6228], ["Y", 0.987, 0.5381, 0.6795], ["Y", 0.4331, 0.8147, 0.5561], ["O", 0.286, 0.1425, 0.9323], ["Y", 0.8368, 0.2069, 0.8527], ["Y", 0.2397, 0.4228, 0.724], ["O", 0.6266, 0.2944, 0.5185], ["O", 0.02, 0.015, 0.63], ["O", 0.755, 0.6112, 0.9499], ["O", 0.5284, 0.3774, 0.7939], ["O", 0.5422, 0.1845, 0.731], ["Al", 0.9649, 0.2939, 0.7087], ["O", 0.5579, 0.4266, 0.6122], ["O", 0.5679, 0.8649, 0.8583], ["Y", 0.4827, 0.599, 0.6297], ["Y", 0.4852, 0.3249, 0.6617], ["Y", 0.7847, 0.91, 0.5494], ["O", 0.2467, 0.8407, 0.7302], ["O", 0.4848, 0.9633, 0.6908], ["Al", 0.7228, 0.0891, 0.6147], ["Y", 0.0024, 0.2127, 0.623], ["O", 0.2953, 0.386, 0.793], ["O", 0.7571, 0.0423, 0.8421], ["Y", 0.177, 0.3778, 0.8463], ["O", 0.1112, 0.1036, 0.4802], ["Y", 0.9933, 0.7114, 0.5308], ["Y", 0.0109, 0.238, 0.5175], ["O", 0.8466, 0.2763, 0.7428], ["Y", 0.3793, 0.5268, 0.9199], ["O", 0.8176, 0.53, 0.7379], ["Al", 0.6011, 0.138, 0.9247], ["O", 0.3116, 0.4438, 0.5788], ["Y", 0.526, 0.4337, 0.5456], ["O", 0.0263, 0.6821, 0.7231], ["O", 0.1058, 0.2974, 0.9589], ["O", 0.8065, 0.7782, 0.8991], ["Y", 0.8585, 0.896, 0.8497], ["O", 0.7121, 0.045, 0.9363], ["O", 0.4028, 0.479, 0.4945], ["Y", 0.6261, 0.8416, 0.6689], ["Y", 0.716, 0.1818, 0.7012], ["O", 0.3841, 0.7656, 0.8158], ["Y", 0.92, 0.4202, 0.784], ["O", 0.5009, 0.6268, 0.5616], ["Y", 0.6584, 0.4403, 0.7401], ["O", 0.5936, 0.9875, 0.7763], ["Y", 0.1143, 0.6389, 0.9123], ["Al", 0.3167, 0.6563, 0.8415], ["Al", 0.0908, 0.1421, 0.8214], ["O", 0.0993, 0.1459, 0.5659], ["O", 0.0298, 0.9307, 0.7205], ["O", 0.9046, 0.3305, 0.5721], ["O", 0.911, 0.389, 0.9743], ["O", 0.7285, 0.4828, 0.5567], ["O", 0.3748, 0.2213, 0.6238], ["O", 0.0366, 0.4711, 0.895], ["O", 0.3028, 0.6939, 0.894], ["O", 0.9887, 0.6984, 0.9579], ["O", 0.1388, 0.7972, 0.6586], ["Al", 0.2517, 0.2863, 0.9436], ["O", 0.8633, 0.9147, 0.7753], ["Al", 0.8465, 0.4211, 0.532], ["O", 0.1405, 0.5693, 0.6435], ["O", 0.3824, 0.8751, 0.9665], ["O", 0.8576, 0.3227, 0.4908], ["O", 0.5569, 0.4738, 0.9212], ["O", 0.2062, 0.1861, 0.852], ["O", 0.0037, 0.7288, 0.8664], ["Al", 0.0637, 0.6931, 0.8182], ["O", 0.5604, 0.217, 0.9656], ["O", 0.2547, 0.9961, 0.653], ["O", 0.6486, 0.2228, 0.8797], ["Al", 0.4099, 0.0698, 0.529], ["O", 0.1468, 0.332, 0.6225], ["O", 0.7831, 0.7404, 0.8164], ["O", 0.9572, 0.5959, 0.8025], ["O", 0.6567, 0.6878, 0.6253], ["O", 0.7426, 0.9412, 0.6205], ["O", 0.6781, 0.3497, 0.681], ["O", 0.9842, 0.9205, 0.5077], ["O", 0.2611, 0.8094, 0.5134], ["O", 0.2279, 0.5638, 0.9576], ["O", 0.9355, 0.5296, 0.5101], ["Y", 0.4218, 0.8595, 0.8972], ["O", 0.525, 0.1018, 0.5606], ["Al", 0.5007, 0.0375, 0.7364], ["O", 0.3411, 0.194, 0.5147], ["O", 0.8292, 0.7794, 0.6757], ["Y", 0.8413, 0.6166, 0.8594], ["Al", 0.1092, 0.8019, 0.7137], ["Y", 0.4022, 0.2325, 0.7789], ["Al", 0.0125, 0.958, 0.7768], ["Y", 0.8913, 0.9597, 0.6712], ["O", 0.7543, 0.1033, 0.5613], ["O", 0.2799, 0.3752, 0.9014], ["Y", 0.2013, 0.0932, 0.7117], ["O", 0.8573, 0.7508, 0.5813], ["O", 0.8482, 0.8412, 0.9876], ["O", 0.6751, 0.7896, 0.7454], ["O", 0.296, 0.2515, 0.7209], ["O", 0.619, 0.603, 0.4812], ["Y", 0.5943, 0.734, 0.8132], ["O", 0.1183, 0.6244, 0.4774], ["O", 0.734, 0.9951, 0.7086], ["Al", 0.844, 0.7396, 0.9474], ["O", 0.6456, 0.0932, 0.4809], ["O", 0.4077, 0.5356, 0.8456], ["Y", 0.5775, 0.0457, 0.8429], ["Al", 0.1706, 0.6983, 0.6108], ["O", 0.3073, 0.9688, 0.8606], ["O", 0.44, 0.9615, 0.4947], ["O", 0.4788, 0.7146, 0.6902], ["O", 0.3454, 0.3521, 0.9818], ["O", 0.4801, 0.8667, 0.6196], ["Al", 0.7214, 0.9286, 0.7566], ["O", 0.5196, 0.6999, 0.9426], ["O", 0.3332, 0.4542, 0.6647], ["Al", 0.1358, 0.9282, 0.6291], ["O", 0.8117, 0.7562, 0.5048], ["Al", 0.6245, 0.6086, 0.9207], ["O", 0.0465, 0.1794, 0.694], ["Al", 0.6377, 0.1523, 0.5318], ["Y", 0.2564, 0.253, 0.5743], ["Y", 0.2302, 0.5167, 0.5234], ["O", 0.086, 0.8288, 0.7952], ["Al", 0.333, 0.1124, 0.8763], ["O", 0.8539, 0.5641, 0.636], ["Al", 0.8062, 0.7021, 0.6296], ["O", 0.9285, 0.2464, 0.9032], ["O", 0.3244, 0.0034, 0.5666], ["Y", 0.1609, 0.9668, 0.5339], ["O", 0.0492, 0.409, 0.73], ["O", 0.6057, 0.1471, 0.6412], ["Al", 0.4694, 0.6075, 0.7265], ["O", 0.5282, 0.4959, 0.6984], ["O", 0.1285, 0.8432, 0.5842], ["O", 0.7833, 0.4022, 0.8325], ["O", 0.4834, 0.0522, 0.9048], ["O", 0.1591, 0.3449, 0.5153]]}, "structure_after_r2scan": {"lattice_angstrom": [[11.782, 0.0, 0.0], [0.0, 11.782, 0.0], [0.0, 0.0, 32.46]], "sites_fractional": [["Ga", 0.015, 0.9837, 0.4527], ["In", 0.2462, 0.2286, 0.4647], ["Ga", 0.0063, 0.5187, 0.4536], ["In", 0.2382, 0.7396, 0.4544], ["Ga", 0.5196, 0.0122, 0.4495], ["In", 0.712, 0.2518, 0.4597], ["Ga", 0.4865, 0.5183, 0.4541], ["In", 0.7205, 0.7146, 0.4504], ["As", 0.1145, 0.3668, 0.4143], ["As", 0.3885, 0.1356, 0.4089], ["As", 0.1207, 0.8686, 0.4047], ["As", 0.3786, 0.634, 0.4063], ["As", 0.6, 0.3789, 0.4091], ["As", 0.8786, 0.1242, 0.4164], ["As", 0.6146, 0.868, 0.4077], ["As", 0.883, 0.6248, 0.4063], ["Ga", 0.9964, 0.2445, 0.3669], ["In", 0.2552, 0.0053, 0.3637], ["Ga", 0.9988, 0.749, 0.3614], ["In", 0.2437, 0.4932, 0.3653], ["Ga", 0.4983, 0.252, 0.3618], ["In", 0.7554, 0.001, 0.3655], ["Ga", 0.4981, 0.7509, 0.3615], ["In", 0.7468, 0.4934, 0.3634], ["As", 0.1151, 0.125, 0.3176], ["As", 0.385, 0.375, 0.3176], ["As", 0.1151, 0.625, 0.3176], ["As", 0.385, 0.875, 0.3176], ["As", 0.6151, 0.125, 0.3176], ["As", 0.885, 0.375, 0.3176], ["As", 0.6151, 0.625, 0.3176], ["As", 0.885, 0.875, 0.3176], ["Ga", 0.0, 0.0, 0.2722], ["In", 0.25, 0.25, 0.2722], ["Ga", 0.0, 0.5, 0.2722], ["In", 0.25, 0.75, 0.2722], ["Ga", 0.5, 0.0, 0.2722], ["In", 0.75, 0.25, 0.2722], ["Ga", 0.5, 0.5, 0.2722], ["In", 0.75, 0.75, 0.2722], ["As", 0.1151, 0.375, 0.2269], ["As", 0.385, 0.125, 0.2269], ["As", 0.1151, 0.875, 0.2269], ["As", 0.385, 0.625, 0.2269], ["As", 0.6151, 0.375, 0.2269], ["As", 0.885, 0.125, 0.2269], ["As", 0.6151, 0.875, 0.2269], ["As", 0.885, 0.625, 0.2269], ["Ga", 0.0, 0.25, 0.1815], ["In", 0.25, 0.0, 0.1815], ["Ga", 0.0, 0.75, 0.1815], ["In", 0.25, 0.5, 0.1815], ["Ga", 0.5, 0.25, 0.1815], ["In", 0.75, 0.0, 0.1815], ["Ga", 0.5, 0.75, 0.1815], ["In", 0.75, 0.5, 0.1815], ["As", 0.1151, 0.125, 0.1361], ["As", 0.385, 0.375, 0.1361], ["As", 0.1151, 0.625, 0.1361], ["As", 0.385, 0.875, 0.1361], ["As", 0.6151, 0.125, 0.1361], ["As", 0.885, 0.375, 0.1361], ["As", 0.6151, 0.625, 0.1361], ["As", 0.885, 0.875, 0.1361], ["Ga", 0.0075, 0.9947, 0.0879], ["In", 0.2504, 0.2439, 0.0928], ["Ga", 0.9956, 0.5053, 0.096], ["In", 0.2388, 0.7621, 0.087], ["Ga", 0.5032, 0.9954, 0.0897], ["In", 0.7507, 0.2475, 0.0879], ["Ga", 0.5028, 0.5064, 0.0902], ["In", 0.7445, 0.7536, 0.0899], ["As", 0.1137, 0.3805, 0.0549], ["As", 0.3911, 0.1295, 0.0463], ["As", 0.1294, 0.8983, 0.0364], ["As", 0.3916, 0.6343, 0.0443], ["As", 0.6186, 0.3873, 0.0418], ["As", 0.8937, 0.1253, 0.0409], ["As", 0.6149, 0.8771, 0.0397], ["As", 0.8874, 0.623, 0.0504], ["Ga", 0.0059, 0.2764, 0.0052], ["In", 0.3819, 0.0437, 0.9715], ["Ga", 0.9864, 0.7693, 0.0097], ["In", 0.2576, 0.486, 0.0119], ["Ga", 0.4798, 0.2778, 0.0025], ["In", 0.7659, 0.9915, 0.9945], ["Ga", 0.4842, 0.7624, 0.9918], ["In", 0.7874, 0.4841, 0.0002], ["O", 0.6525, 0.581, 0.8669], ["O", 0.3415, 0.5354, 0.7486], ["O", 0.3146, 0.6796, 0.6151], ["Y", 0.6605, 0.6276, 0.5439], ["O", 0.5958, 0.8048, 0.5415], ["O", 0.4259, 0.1539, 0.8398], ["O", 0.5432, 0.5625, 0.7712], ["Y", 0.4349, 0.0348, 0.6209], ["O", 0.1239, 0.038, 0.7746], ["Y", 0.5993, 0.3826, 0.8575], ["O", 0.9136, 0.3364, 0.6606], ["O", 0.1143, 0.6059, 0.5649], ["O", 0.0116, 0.2608, 0.8136], ["Y", 0.2684, 0.8879, 0.7926], ["Y", 0.8414, 0.6896, 0.7493], ["Al", 0.414, 0.4668, 0.7917], ["O", 0.3589, 0.0263, 0.7603], ["O", 0.1769, 0.586, 0.831], ["Al", 0.2209, 0.4247, 0.6249], ["O", 0.8207, 0.1182, 0.6459], ["O", 0.9785, 0.0143, 0.8284], ["Al", 0.9908, 0.3505, 0.9274], ["Y", 0.3356, 0.808, 0.6692], ["Y", 0.7602, 0.3852, 0.6199], ["Y", 0.977, 0.515, 0.6787], ["Y", 0.4176, 0.7701, 0.5578], ["O", 0.2952, 0.1397, 0.9255], ["Y", 0.8262, 0.191, 0.8563], ["Y", 0.2298, 0.4015, 0.7223], ["O", 0.6193, 0.2788, 0.5208], ["O", 0.0096, 0.9888, 0.6291], ["O", 0.7564, 0.5958, 0.9496], ["O", 0.5199, 0.3542, 0.7923], ["O", 0.5236, 0.1712, 0.7249], ["Al", 0.9541, 0.2716, 0.707], ["O", 0.5521, 0.401, 0.6094], ["O", 0.5616, 0.8455, 0.853], ["Y", 0.477, 0.5678, 0.63], ["Y", 0.4819, 0.3, 0.6608], ["Y", 0.7543, 0.8799, 0.5515], ["O", 0.2364, 0.8242, 0.7279], ["O", 0.4739, 0.9444, 0.6895], ["Al", 0.7128, 0.0682, 0.6132], ["Y", 0.9907, 0.1861, 0.6214], ["O", 0.2865, 0.3684, 0.7927], ["O", 0.7508, 0.0247, 0.8428], ["Y", 0.1613, 0.3661, 0.844], ["O", 0.1213, 0.0864, 0.4783], ["Y", 0.9813, 0.7007, 0.5307], ["Y", 0.9973, 0.2046, 0.515], ["O", 0.8326, 0.2591, 0.7402], ["Y", 0.3766, 0.512, 0.9185], ["O", 0.807, 0.5112, 0.7375], ["Al", 0.6071, 0.1194, 0.9257], ["O", 0.293, 0.4166, 0.576], ["Y", 0.4755, 0.3822, 0.5466], ["O", 0.0157, 0.6609, 0.7212], ["O", 0.1081, 0.288, 0.958], ["O", 0.8033, 0.7608, 0.899], ["Y", 0.8514, 0.8759, 0.8488], ["O", 0.7336, 0.0507, 0.9383], ["O", 0.3831, 0.462, 0.492], ["Y", 0.6135, 0.8216, 0.6676], ["Y", 0.7058, 0.1595, 0.6995], ["O", 0.377, 0.7456, 0.8115], ["Y", 0.9076, 0.3983, 0.7825], ["O", 0.4841, 0.5892, 0.5605], ["Y", 0.6516, 0.4152, 0.738], ["O", 0.592, 0.9905, 0.7732], ["Y", 0.1128, 0.6295, 0.9118], ["Al", 0.3144, 0.639, 0.8398], ["Al", 0.0771, 0.1232, 0.8178], ["O", 0.0817, 0.1153, 0.5639], ["O", 0.0188, 0.9072, 0.7189], ["O", 0.91, 0.3056, 0.5697], ["O", 0.9121, 0.3775, 0.9744], ["O", 0.7479, 0.4701, 0.5572], ["O", 0.3757, 0.2078, 0.6183], ["O", 0.0277, 0.4647, 0.8944], ["O", 0.3034, 0.6794, 0.8919], ["O", 0.9895, 0.6906, 0.9579], ["O", 0.1293, 0.773, 0.6564], ["Al", 0.2521, 0.2792, 0.9407], ["O", 0.8531, 0.8966, 0.7742], ["Al", 0.8598, 0.4066, 0.5318], ["O", 0.1334, 0.54, 0.6424], ["O", 0.3945, 0.8702, 0.9647], ["O", 0.8544, 0.3103, 0.4899], ["O", 0.5536, 0.4574, 0.9214], ["O", 0.1941, 0.1708, 0.8466], ["O", 0.0005, 0.7123, 0.8649], ["Al", 0.0588, 0.6713, 0.8171], ["O", 0.5371, 0.1796, 0.9668], ["O", 0.2458, 0.9747, 0.6504], ["O", 0.6423, 0.21, 0.8814], ["Al", 0.4065, 0.0712, 0.5273], ["O", 0.1413, 0.2989, 0.6237], ["O", 0.7812, 0.7166, 0.8155], ["O", 0.9549, 0.5702, 0.8027], ["O", 0.6441, 0.666, 0.6228], ["O", 0.7231, 0.9199, 0.6193], ["O", 0.6719, 0.3277, 0.6786], ["O", 0.9963, 0.8919, 0.5009], ["O", 0.2701, 0.7921, 0.513], ["O", 0.2277, 0.5534, 0.9561], ["O", 0.9498, 0.512, 0.5082], ["Y", 0.4232, 0.8414, 0.8962], ["O", 0.5266, 0.072, 0.5583], ["Al", 0.49, 0.0235, 0.734], ["O", 0.3626, 0.2132, 0.5172], ["O", 0.8105, 0.7569, 0.6754], ["Y", 0.842, 0.5974, 0.8602], ["Al", 0.0996, 0.7801, 0.7121], ["Y", 0.3896, 0.2132, 0.778], ["Al", 0.0035, 0.9347, 0.7755], ["Y", 0.8806, 0.9344, 0.6696], ["O", 0.7515, 0.0804, 0.5599], ["O", 0.2705, 0.367, 0.8975], ["Y", 0.1871, 0.0699, 0.7098], ["O", 0.8516, 0.7362, 0.583], ["O", 0.8483, 0.8316, 0.9869], ["O", 0.6623, 0.7742, 0.748], ["O", 0.2774, 0.2287, 0.7218], ["O", 0.6099, 0.5923, 0.4774], ["Y", 0.5923, 0.7071, 0.8119], ["O", 0.1188, 0.617, 0.4755], ["O", 0.7238, 0.9712, 0.706], ["Al", 0.8434, 0.727, 0.9477], ["O", 0.6409, 0.0843, 0.4785], ["O", 0.4089, 0.5204, 0.8435], ["Y", 0.5715, 0.0282, 0.8421], ["Al", 0.1637, 0.6718, 0.6109], ["O", 0.3069, 0.9534, 0.8594], ["O", 0.413, 0.976, 0.4874], ["O", 0.4713, 0.6937, 0.6888], ["O", 0.3484, 0.3469, 0.9775], ["O", 0.463, 0.8489, 0.6174], ["Al", 0.7114, 0.9138, 0.7556], ["O", 0.5219, 0.6869, 0.9415], ["O", 0.3276, 0.4261, 0.6629], ["Al", 0.1271, 0.9055, 0.6268], ["O", 0.7995, 0.7358, 0.5062], ["Al", 0.6245, 0.5905, 0.921], ["O", 0.03, 0.1527, 0.6934], ["Al", 0.6365, 0.1346, 0.5309], ["Y", 0.239, 0.218, 0.5736], ["Y", 0.2028, 0.4929, 0.5222], ["O", 0.0783, 0.8054, 0.7926], ["Al", 0.3135, 0.1011, 0.8703], ["O", 0.8418, 0.5422, 0.637], ["Al", 0.7934, 0.6786, 0.6288], ["O", 0.9347, 0.2391, 0.9016], ["O", 0.3072, 0.0245, 0.5639], ["Y", 0.163, 0.9453, 0.5309], ["O", 0.0385, 0.3858, 0.7284], ["O", 0.5964, 0.1273, 0.6391], ["Al", 0.4653, 0.5859, 0.7249], ["O", 0.5251, 0.4772, 0.6953], ["O", 0.1311, 0.8241, 0.5816], ["O", 0.7748, 0.3781, 0.832], ["O", 0.5026, 0.0188, 0.9083], ["O", 0.1467, 0.3131, 0.5142]]}, "definitions": "The barrier for holes is the channel's valence edge less the insulator's, and that for electrons is the insulator's conduction edge less the channel's. By our own rule, the glass's valence edge passes over one filled level for every 20 anions, which in oxides usually puts it 0.2 to 0.7 eV under the highest, and with nitrogen can put it further. Its conduction edge passes over up to as many empty levels that are spread over fewer than ten atoms.", "run_times": ["r²SCAN and HSE06 on the channel's crystal in our DFT code (8 atoms): 279 s on 16 vCPUs (AMD EPYC).", "melt, quench and vibrations of the glass with PET-MAD, 6 runs (105 atoms): 1,989 to 2,184 s each on 4 vCPUs (AMD EPYC).", "r²SCAN relaxation of the glass in our DFT code, 6 runs (105 atoms): 94 to 702 s each on 16 vCPUs (AMD EPYC, Intel Xeon).", "levels of the glass in our DFT code, once with HSE06 and twice with dielectric-dependent PBE0, 6 runs (105 atoms): 182 to 399 s each on 16 vCPUs (AMD EPYC, Intel Xeon).", "melt and quench of the insulator on the channel with PET-MAD, 10 runs (250 atoms): 580 to 1,477 s each on 16 vCPUs (AMD EPYC, Intel Xeon).", "r²SCAN relaxation of the stack in our DFT code, 10 runs (250 atoms): 244 to 751 s each on 16 vCPUs (AMD EPYC, Intel Xeon)."]}